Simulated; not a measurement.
{"formula": "Lu2TiO5", "space_group": "C2/c", "property": "Seebeck coefficient against doping and temperature", "of": {"carriers": "holes"}, "method": {"name": "Boltzmann equation at a constant relaxation time, on HSE06's bands with spin–orbit coupling, as our own script fitted them to its levels and r²SCAN's", "program": "The DFT code and BoltzTraP2 26.3.1", "known_error": "In our only tests with gaps over 1 eV in r²SCAN, on three oxides and TiCoSb, whose gaps reach 2.2 eV, it fell short of all 14 measured coefficients, typically by a third."}, "notes": ["BoltzTraP2 interpolated the bands from 256 k-points that symmetry leaves distinct, and misses further points near the edges by about 3 meV.", "Each mass is that of one parabolic band with as many holes and the same conductivity or Seebeck coefficient.", "The values without an axis are for grains of all orientations side by side. In so low a symmetry the axes are the conductivity's principal ones, which are found anew at each doping and temperature.", "While one sign of carrier conducts, the coefficient depends on how the relaxation time changes with energy, and not on its length. The second set of values has scattering in proportion to the density of states, which in doped crystals missed measurements by more, nearly always falling short, and sometimes had the wrong sign.", "Doping only moves the Fermi level in the static crystal's bands, which is crude at 10²¹ per cm³. Phonon drag and polarons are left out, and whether the crystal can be so doped or so heated isn't calculated.", "The remaining notes are on the crystal's structure and ground state.", "In a wide-gap oxide of Ti, V, Nb, Ta, Mo or W, the gap in r²SCAN is typically 0 to 15% below the measured edge of absorption, by our tests."], "caution": "Some of these results are doubtful; see the notes after them.", "structure": {"cell": {"a": 11.428, "b": 5.192, "c": 7.387, "beta": 113.73}, "sites": [["Lu", "8f", 0.1395, 0.489, 0.2552], ["Ti", "4a", 0, 0, 0], ["O", "4e", 0, 0.169, 0.25], ["O", "8f", 0.0741, 0.3188, 0.9584], ["O", "8f", 0.1704, 0.1501, 0.6405]], "relaxed_in": "r²SCAN", "starting_structure": "a calculated one from the Alexandria database"}, "values": {"net_doping_per_cm3": [1e+18, 1e+19, 1e+20, 1e+21], "seebeck_coefficient_microvolt_per_K": {"300 K": [733, 535, 338, 156], "600 K": [818, 620, 422, 228], "900 K": [858, 659, 461, 264]}, "seebeck_coefficient_with_scattering_by_density_of_states_microvolt_per_K": {"300 K": [667, 469, 274, 109], "600 K": [771, 573, 376, 187], "900 K": [825, 627, 429, 236]}, "seebeck_coefficient_by_axis_microvolt_per_K": {"best conducting": {"300 K": [728, 529, 333, 152], "600 K": [818, 619, 421, 229], "900 K": [857, 659, 461, 264]}, "second": {"300 K": [724, 526, 329, 141], "600 K": [840, 642, 444, 249], "900 K": [878, 680, 481, 284]}, "third": {"300 K": [752, 554, 358, 179], "600 K": [793, 595, 397, 200], "900 K": [829, 630, 432, 234]}}, "conductivity_over_relaxation_time_1e18_per_ohm_m_s": {"300 K": [0.0096, 0.096, 0.94, 8.1], "600 K": [0.0068, 0.068, 0.68, 6.4], "900 K": [0.0055, 0.055, 0.55, 5.2]}, "conductivity_over_relaxation_time_by_axis_1e18_per_ohm_m_s": {"best conducting": {"300 K": [0.013, 0.13, 1.2, 10], "600 K": [0.0087, 0.087, 0.87, 8.1], "900 K": [0.007, 0.07, 0.7, 6.7]}, "second": {"300 K": [0.0088, 0.088, 0.86, 7.2], "600 K": [0.0063, 0.063, 0.63, 6.1], "900 K": [0.0056, 0.056, 0.56, 5.4]}, "third": {"300 K": [0.0074, 0.074, 0.73, 6.8], "600 K": [0.0055, 0.055, 0.54, 4.9], "900 K": [0.0039, 0.039, 0.38, 3.6]}}, "fermi_level_below_the_valence_band_top_eV": {"300 K": [-0.16, -0.1, -0.04, 0.03], "600 K": [-0.38, -0.26, -0.14, -0.01], "900 K": [-0.62, -0.44, -0.26, -0.08]}, "conductivity_mass_in_electron_masses": {"300 K": [2.9, 2.9, 3.0, 3.5], "600 K": [4.1, 4.1, 4.1, 4.4], "900 K": [5.1, 5.1, 5.2, 5.4]}, "seebeck_mass_in_electron_masses": {"300 K": [6.4, 6.4, 6.4, 6.5], "600 K": [6.2, 6.2, 6.2, 6.1], "900 K": [5.6, 5.6, 5.6, 5.5]}, "highest_power_factor_over_relaxation_time_1e10_W_per_m_K2_s": {"300 K": 20, "600 K": 33, "900 K": 36}, "doping_at_that_power_factor_per_cm3": {"300 K": 9e+20, "600 K": 1e+21, "900 K": 1e+21}, "seebeck_coefficient_at_that_power_factor_microvolt_per_K": {"300 K": 164, "600 K": 228, "900 K": 264}, "gap_of_these_bands_eV": 4.65}, "ground_state": {"method": "r²SCAN", "program": "dft", "energy_above_hull_meV_per_atom": 65, "magnetic_order": "none"}, "notes_on_the_results": {"notes": ["The bands are r²SCAN's, corrected by a fit to HSE06's own levels at 54 k-points. Near the edges the fit misses a point that is left out of it by about 16 meV, on average.", "The bands have a gap of 4.65 eV, against a gap of 3.21 eV in r²SCAN with spin–orbit coupling.", "Within 0.3 eV of their top, the valence bands have maxima at a point near k = (0.96, 0.15, −0.25) (4 valleys), at the zone-boundary point k = (1, 0, 0) (one valley, 0.01 eV lower), at a point near k = (0.81, 0, −0.03) (2 valleys, 0.04 eV lower), at Γ (one valley, 0.14 eV lower) and further off at other points. Here k is in the reciprocal axes of the conventional cell. Near the valence band's top the fit misses one of HSE06's own levels by 71 meV, so a valley there may be only the fit's, and the holes' masses and coefficients may be well off. Valleys with a barrier of under 15 meV between them count as one.", "The highest power factor is sought among the dopings of 10¹⁷ to 10²¹ per cm³ that give the coefficient the carriers' own sign, and leave the Fermi level within 0.5 eV of the gap. At 600 and 900 K it is still rising at one of those limits.", "The remaining notes are on the crystal's structure and ground state.", "The crystal lies 65 meV per atom above another structure of this formula, one from the Materials Project in space group Pnma."]}, "run_times": {"this_property": ["r²SCAN+SOC single point with band energies, 7 runs (16 atoms, 60 k-points): from 23 s (bands at 58 k-points) to 89 s (bands at 55 k-points) on 16 vCPUs, summing to 4.8 min.", "Gaussian-process model of a hybrid's correction to the bands, 4 runs: 2 to 4 s each on 4 vCPUs (AMD EPYC), summing to 11 s.", "HSE06+SOC single point with band energies, 6 runs (16 atoms, 30 k-points, light settings): from 1.9 min (bands at 9 k-points) to 2.5 min (bands at 6 k-points) on 32 vCPUs (Intel Xeon), summing to 13 min.", "BoltzTraP2, band interpolation and Boltzmann transport (16 atoms, 16 bands, 256 irreducible k-points): 7 s on 4 vCPUs (AMD EPYC).", "BoltzTraP2, band interpolation and search for valleys (16 atoms, 16 bands, 256 irreducible k-points): 4 s on 4 vCPUs (AMD EPYC).", "Together these used 8.4 vCPU-hours."]}}